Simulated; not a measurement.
{"formula": "Nb3WSe8", "space_group": "Cm", "property": "Bader charges", "method": {"name": "r²SCAN+rVV10, with Bader's analysis of the density", "program": "our DFT code", "known_error": "In our tests on over 100 crystals, our DFT code's and VASP's mean charges of an element differed by 0.01 e in the median, and by about 0.3 e at most, in perchlorates, where our DFT code's match a calculation with all the electrons."}, "notes": ["Sites are numbered by element in the order of the structure's list, and are given only where an element's atoms differ by 0.05 e or more.", "A Bader charge is not an oxidation state: in a salt it's usually smaller, and in an alloy it also counts how the atoms share the space.", "Our own script averages the atoms' charges, and gives any maximum of the density on a bond between two like atoms of a non-metal or metalloid to those atoms.", "Electrons between the atoms, as in an electride, count as an atom's unless the density has a maximum there.", "The values leave out spin–orbit coupling.", "The remaining notes are on the crystal's structure and ground state.", "r²SCAN+rVV10 can give a metal moments that are too large, or that the real one lacks, and can choose the wrong order."], "caution": "The crystal's structure or ground state is in some doubt; see the notes after the results.", "values": {"mean_charges_e": {"Nb": 1.53, "W": 1.14, "Se": -0.72}, "charges_of_unlike_sites_e": {"Se1": -0.65, "Se2": -0.77, "Se3": -0.69, "Se4": -0.77, "Se5": -0.77, "Se6": -0.69, "Se7": -0.76, "Se8": -0.65}, "mean_basin_volumes_Å3": {"Nb": 13.6, "W": 15.1, "Se": 25.8}}, "structure": {"cell": {"a": 13.05, "b": 3.424, "c": 11.875, "beta": 98.8}, "sites": [["Nb", "2a", 0, 0, 0], ["Nb", "2a", 0.0009, 0, 0.4863], ["Nb", "2a", 0.5, 0, 0.7412], ["W", "2a", 0.5008, 0, 0.2374], ["Se", "2a", 0.1284, 0, 0.3406], ["Se", "2a", 0.129, 0, 0.8498], ["Se", "2a", 0.3694, 0, 0.0566], ["Se", "2a", 0.3716, 0, 0.5511], ["Se", "2a", 0.6301, 0, 0.5953], ["Se", "2a", 0.6313, 0, 0.0999], ["Se", "2a", 0.8713, 0, 0.8064], ["Se", "2a", 0.8738, 0, 0.298]], "relaxed_in": "r²SCAN+rVV10", "starting_structure": "a calculated one from the Materials Project"}, "ground_state": {"method": "r²SCAN+rVV10", "program": "our DFT code", "energy_above_hull_meV_per_atom": 9, "magnetic_order": "ferromagnetic", "kind_of_order_is_decided_in_this_method": false}, "notes_on_the_results": {"notes": ["The remaining notes are on the crystal's structure and ground state.", "The magnetic order is undecided, since the lowest states are too close to rank with confidence."]}, "run_times": {"this_property": ["Our DFT code, r²SCAN+rVV10 single point with Bader charges (12 atoms, 432 k-points, spin-polarised): 2.7 min on 16 vCPUs (AMD EPYC)."]}}